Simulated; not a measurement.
{"material": "amorphous SiO₂/largely crystalline HfO₂ with an oxide layer of 75% P and 25% Ba", "family": "dipole layers between amorphous silica and largely crystalline hafnia", "design": {"dopant": "P", "codopant": "Ba", "share": 25}, "added_cations_1e14_per_cm2": {"Ba": 1.81, "P": 5.44}, "method": "Learned potentials made this structure. NEP89 quenched the two films, and PET-MAD relaxed them, and then, with every mass set to 25 u, melted the middle of the stack at 5000 K, held it at 3200 K for 4.5 ps, cooled it to 1400 K in 9 ps and then to 100 K, and relaxed it. r²SCAN at 500 eV (PAW, Γ point, dipole correction) then relaxed it for up to 12 steps, towards 0.12 eV/Å. Atoms tagged 0 stayed where the potentials put them, and those tagged 2 moved as one body. The undoped stacks' and crystalline oxides' values were calculated beforehand in the DFT code, with the same PAW files. A threshold shift is the vacuum step of a blank, which is the same stack with a layer of HfO₂, less this stack's. In trials with P alone, no chain of bonds joined the silica to the hafnia in 3 of 16 cells. The shift of such a cell is that of two separate faces with the oxide between them, and not of a bonded gate stack.", "check_against_measurements": "This method missed its check: for six elements, differences between mean shifts were 0.32 V off, where 0.25 was allowed and predicting no change gives 0.44. That supports a large change's direction, and not its size. The other quantities are unchecked. No measured shift was compared for Ba. No measured shift was compared for P.", "limits": "There is no silicon channel, gate metal or fixed charge, and the layer was put at the interface by hand. The potentials have no explicit long-range electrostatics. PET-MAD's energies favour large dipoles more than r²SCAN's do, so it probably exaggerates differences between layers. The slab's free faces can set its gap. The melt's height is fixed by an assumed volume for each oxide, which the added thickness mostly repeats.", "note": "This is one small glass. Its step scatters from glass to glass by 0.6 to 1.2 V, depending on the layer, so only the mean of many is a prediction. A state's shares are as the DFT code divides it among the atoms, and another division would give other shares.", "zero_of_the_shifts": "The blank only adds HfO₂ to HfO₂, which should shift nothing, yet its vacuum step lies 0.26 ± 0.05 V from that of the stack with no layer, for an unknown cause. So the zero of these shifts is unsure by about that much, and those from the blank were mostly more negative than the measured ones.", "threshold_shift_of_all_cells_V": {"mean": -0.817, "standard_error": 0.097, "cells": 127, "mean_from_the_stack_with_no_layer": -0.553}, "r2SCAN": {"vacuum_step_hafnia_less_silica_eV": -0.626, "slab_gap_eV": 4.323, "highest_filled_state_shares": {"O": 0.93, "Si": 0.0, "Hf": 0.05, "P": 0.0, "Ba": 0.01}, "lowest_empty_state_shares": {"O": 0.4, "Si": 0.0, "Hf": 0.6, "P": 0.0, "Ba": 0.0}, "threshold_shift_V": -0.762, "largest_force_left_eV_per_angstrom": 0.214, "dopants": {"Ba": {"effective_coordination_number": 4.92, "oxygen_bond_angstrom": 2.69, "share_of_its_oxygens_on_Si": 0.14, "share_of_its_oxygens_on_Hf": 0.43}, "P": {"effective_coordination_number": 3.91, "oxygen_bond_angstrom": 1.533, "share_of_its_oxygens_on_Si": 0.18, "share_of_its_oxygens_on_Hf": 0.59}}, "Si_O_Si_bridges": 45, "oxygens_on_one_Si": 6, "O_O_bonds": 0}, "structure_from_the_learned_potentials": {"cell_angstrom": [10.5, 10.5, 30.0], "elements": "O O O Si O O Si Si O O O O O O Si O O Si Si O O O Si O O Si Si Si Si O O O Si Si O O O O O O O O O Si O Si O O O O O O Si Si Si O Si O Si O Si O O Si O Si Si O O O O O O O Hf O O O Hf O O O Hf O O O O Hf Hf Hf O Hf Hf Hf O Hf Hf O Hf O Hf Hf O O O Hf Hf O O O O O Hf O O O Hf O O O Hf Hf O Hf O Hf Hf O O O O O O O O O Hf O O O O O O O O P P O O O O P O Ba O O O O O P O P O P O O O Ba O", "tags": "0010101110110011100001100000111101010111100011001100110001111111000011002121222112111212221121211121112122122111121222122221211111122211222212121111111111111111111111111", "positions_angstrom": [[1.993, 1.491, 8.748], [4.124, 2.274, 7.351], [1.186, 8.941, 12.232], [9.264, 4.665, 5.827], [8.994, 2.053, 12.221], [5.684, 2.677, 5.32], [4.286, 9.792, 9.321], [3.723, 3.687, 11.163], [6.624, 2.308, 11.107], [8.797, 4.752, 7.381], [5.758, 7.862, 12.439], [0.989, 5.786, 9.618], [2.145, 7.383, 7.811], [10.11, 0.345, 8.504], [6.644, 3.928, 11.027], [8.135, 0.279, 10.343], [3.593, 3.482, 9.568], [0.971, 0.713, 7.741], [4.201, 2.12, 5.745], [4.209, 0.537, 5.383], [8.827, 8.846, 5.836], [3.615, 2.279, 11.984], [8.572, 0.778, 8.848], [0.707, 1.694, 6.458], [6.186, 9.282, 5.816], [2.077, 8.446, 6.578], [9.853, 7.606, 6.146], [4.667, 9.713, 6.204], [3.412, 0.786, 11.407], [5.313, 6.764, 14.741], [7.849, 4.426, 11.996], [6.958, 4.507, 9.493], [0.854, 7.152, 8.776], [9.258, 3.649, 12.335], [7.365, 2.613, 7.45], [5.158, 4.413, 11.441], [4.688, 10.034, 7.793], [1.82, 0.49, 11.12], [1.811, 7.584, 14.387], [0.554, 8.407, 9.828], [5.385, 1.168, 14.506], [10.065, 7.369, 7.773], [2.804, 2.816, 5.172], [7.881, 3.848, 8.368], [5.142, 8.706, 10.196], [6.681, 0.144, 14.32], [1.689, 9.894, 7.183], [1.978, 3.761, 7.449], [10.384, 4.113, 11.276], [3.264, 7.482, 11.999], [3.549, 8.567, 5.903], [7.71, 10.076, 7.84], [1.504, 9.409, 10.699], [1.048, 5.223, 11.152], [2.926, 2.761, 8.318], [8.186, 3.61, 5.154], [1.425, 3.113, 6.064], [2.82, 9.193, 9.725], [7.74, 1.227, 11.596], [7.146, 0.3, 12.786], [4.471, 8.519, 11.682], [7.808, 0.3, 15.423], [2.797, 9.19, 16.618], [1.805, 7.545, 12.821], [9.304, 6.249, 5.41], [7.235, 2.443, 5.828], [7.643, 9.903, 6.229], [7.726, 0.898, 5.538], [8.731, 2.488, 9.164], [2.486, 4.611, 11.563], [0.268, 4.088, 5.493], [0.856, 7.983, 5.595], [8.3, 4.838, 24.794], [10.257, 0.93, 17.414], [1.756, 3.085, 24.418], [7.391, 7.434, 16.709], [8.298, 1.338, 24.79], [0.284, 10.086, 23.032], [9.671, 8.335, 23.319], [6.128, 6.745, 19.312], [6.881, 8.674, 20.541], [0.282, 3.087, 23.031], [2.762, 6.75, 20.719], [4.492, 0.572, 16.724], [4.102, 1.304, 21.244], [3.007, 10.093, 22.835], [0.719, 3.566, 19.374], [1.757, 10.086, 24.42], [1.757, 6.584, 24.414], [7.007, 6.585, 24.422], [0.382, 8.167, 17.39], [0.013, 1.498, 19.297], [4.423, 8.338, 23.316], [3.042, 10.065, 20.72], [3.051, 8.338, 24.786], [7.702, 6.802, 20.726], [5.111, 4.997, 19.369], [4.055, 8.311, 21.204], [7.004, 3.085, 24.418], [8.676, 2.454, 18.906], [7.893, 2.893, 20.73], [6.859, 8.361, 18.312], [0.608, 1.337, 24.846], [1.693, 8.482, 20.331], [3.051, 4.835, 24.784], [9.67, 1.336, 23.319], [8.16, 10.185, 20.688], [5.86, 8.339, 24.846], [5.533, 3.085, 23.028], [5.111, 8.766, 17.4], [9.504, 1.537, 21.189], [6.905, 1.263, 20.825], [10.428, 8.164, 19.225], [3.009, 6.587, 22.83], [4.199, 4.898, 21.204], [5.535, 6.587, 23.032], [4.418, 1.335, 23.318], [0.61, 4.838, 24.844], [3.648, 10.161, 18.82], [8.258, 10.086, 22.835], [7.006, 10.086, 24.418], [9.669, 4.836, 23.319], [8.301, 8.336, 24.792], [8.297, 1.311, 17.148], [0.61, 8.333, 24.845], [2.998, 2.909, 20.674], [7.163, 5.933, 15.587], [6.509, 2.416, 17.094], [1.686, 4.77, 21.223], [7.646, 10.244, 18.426], [6.935, 4.676, 20.481], [8.257, 6.586, 22.836], [0.285, 6.585, 23.024], [5.859, 4.836, 24.843], [4.059, 3.283, 19.117], [8.629, 7.22, 19.034], [4.422, 4.836, 23.314], [5.857, 1.335, 24.845], [3.004, 3.081, 22.831], [3.05, 1.337, 24.794], [9.961, 10.087, 19.654], [8.255, 3.089, 22.834], [9.309, 8.208, 21.26], [5.537, 10.087, 23.026], [7.569, 7.184, 13.982], [3.937, 9.714, 17.398], [4.152, 1.396, 15.432], [9.805, 4.015, 13.801], [5.993, 9.165, 14.5], [9.623, 4.774, 21.0], [0.747, 4.147, 15.862], [6.141, 7.732, 13.919], [9.092, 2.737, 15.82], [0.661, 9.817, 15.385], [1.797, 1.254, 20.245], [5.631, 4.788, 17.172], [3.506, 6.208, 19.006], [8.997, 5.225, 15.79], [4.347, 2.907, 15.927], [5.794, 3.496, 16.332], [4.322, 0.746, 10.041], [0.486, 4.796, 20.254], [4.031, 10.005, 12.259], [9.845, 3.985, 15.392], [6.469, 3.972, 15.062], [2.826, 1.15, 14.868], [0.827, 6.39, 12.22], [2.1, 6.34, 16.584], [0.714, 6.14, 19.535]]}, "structure_after_r2SCAN": {"cell_angstrom": [10.5, 10.5, 30.0], "elements": "O O O Si O O Si Si O O O O O O Si O O Si Si O O O Si O O Si Si Si Si O O O Si Si O O O O O O O O O Si O Si O O O O O O Si Si Si O Si O Si O Si O O Si O Si Si O O O O O O O Hf O O O Hf O O O Hf O O O O Hf Hf Hf O Hf Hf Hf O Hf Hf O Hf O Hf Hf O O O Hf Hf O O O O O Hf O O O Hf O O O Hf Hf O Hf O Hf Hf O O O O O O O O O Hf O O O O O O O O P P O O O O P O Ba O O O O O P O P O P O O O Ba O", "tags": "0010101110110011100001100000111101010111100011001100110001111111000011002121222112111212221121211121112122122111121222122221211111122211222212121111111111111111111111111", "positions_angstrom": [[1.993, 1.491, 8.748], [4.124, 2.274, 7.351], [1.385, 8.905, 12.234], [9.264, 4.665, 5.827], [9.153, 2.095, 12.162], [5.684, 2.677, 5.32], [4.366, 9.78, 9.342], [3.779, 3.675, 11.157], [6.712, 2.288, 11.19], [8.797, 4.752, 7.381], [5.939, 8.02, 12.576], [1.05, 5.816, 9.635], [2.145, 7.383, 7.811], [10.11, 0.345, 8.504], [6.714, 3.907, 11.072], [8.181, 0.279, 10.357], [3.625, 3.463, 9.563], [0.971, 0.713, 7.741], [4.201, 2.12, 5.745], [4.209, 0.537, 5.383], [8.827, 8.846, 5.836], [3.657, 2.276, 11.985], [8.582, 0.775, 8.857], [0.707, 1.694, 6.458], [6.186, 9.282, 5.816], [2.077, 8.446, 6.578], [9.853, 7.606, 6.146], [4.667, 9.713, 6.204], [3.479, 0.786, 11.409], [5.658, 6.854, 14.877], [7.916, 4.429, 12.032], [7.0, 4.488, 9.531], [0.854, 7.152, 8.776], [9.358, 3.691, 12.331], [7.365, 2.613, 7.45], [5.216, 4.382, 11.452], [4.688, 10.034, 7.793], [1.898, 0.46, 11.097], [2.112, 7.6, 14.409], [0.607, 8.426, 9.824], [5.81, 1.267, 14.645], [10.065, 7.369, 7.773], [2.804, 2.816, 5.172], [7.881, 3.848, 8.368], [5.27, 8.76, 10.254], [7.083, 0.217, 14.446], [1.689, 9.894, 7.183], [1.978, 3.761, 7.449], [10.431, 4.198, 11.245], [3.481, 7.471, 12.029], [3.549, 8.567, 5.903], [7.71, 10.076, 7.84], [1.614, 9.37, 10.695], [1.134, 5.26, 11.17], [2.926, 2.761, 8.318], [8.186, 3.61, 5.154], [1.425, 3.113, 6.064], [2.918, 9.138, 9.722], [7.882, 1.238, 11.628], [7.436, 0.31, 12.876], [4.641, 8.569, 11.761], [8.246, 0.421, 15.502], [3.614, 9.143, 16.412], [2.022, 7.532, 12.85], [9.304, 6.249, 5.41], [7.235, 2.443, 5.828], [7.643, 9.903, 6.229], [7.726, 0.898, 5.538], [8.736, 2.483, 9.148], [2.555, 4.607, 11.555], [0.268, 4.088, 5.493], [0.856, 7.983, 5.595], [8.972, 4.891, 24.864], [10.856, 0.991, 17.464], [2.428, 3.138, 24.488], [7.921, 7.522, 16.728], [8.97, 1.392, 24.86], [0.956, 10.14, 23.103], [10.343, 8.389, 23.389], [6.827, 6.802, 19.382], [7.569, 8.719, 20.62], [0.954, 3.141, 23.101], [3.427, 6.8, 20.801], [4.97, 0.723, 16.915], [4.768, 1.33, 21.292], [3.679, 10.146, 22.905], [1.299, 3.659, 19.363], [2.428, 10.139, 24.49], [2.429, 6.638, 24.484], [7.679, 6.639, 24.492], [1.188, 8.27, 17.513], [0.666, 1.563, 19.35], [5.094, 8.391, 23.386], [3.661, 10.104, 20.794], [3.723, 8.391, 24.856], [8.41, 6.842, 20.776], [5.778, 5.083, 19.452], [4.72, 8.384, 21.249], [7.675, 3.139, 24.489], [9.302, 2.491, 18.977], [8.555, 2.948, 20.813], [7.536, 8.431, 18.4], [1.28, 1.39, 24.916], [2.308, 8.518, 20.549], [3.723, 4.889, 24.854], [10.342, 1.389, 23.389], [8.823, 10.247, 20.757], [6.531, 8.393, 24.917], [6.204, 3.138, 23.098], [5.769, 9.007, 17.671], [10.176, 1.609, 21.251], [7.57, 1.323, 20.92], [11.13, 8.239, 19.322], [3.681, 6.641, 22.9], [4.871, 4.976, 21.274], [6.207, 6.641, 23.102], [5.09, 1.389, 23.389], [1.282, 4.892, 24.914], [3.848, 10.091, 18.773], [8.93, 10.14, 22.905], [7.678, 10.14, 24.488], [10.34, 4.89, 23.389], [8.973, 8.389, 24.862], [8.902, 1.394, 17.227], [1.282, 8.387, 24.915], [3.702, 2.95, 20.747], [7.626, 6.038, 15.613], [7.097, 2.517, 17.192], [2.351, 4.771, 21.257], [8.324, 10.314, 18.511], [7.599, 4.728, 20.554], [8.929, 6.64, 22.906], [0.957, 6.639, 23.095], [6.53, 4.889, 24.913], [4.748, 3.351, 19.185], [9.317, 7.325, 19.064], [5.094, 4.889, 23.384], [6.528, 1.389, 24.915], [3.676, 3.135, 22.901], [3.721, 1.391, 24.864], [10.633, 10.155, 19.735], [8.926, 3.143, 22.904], [9.985, 8.246, 21.328], [6.209, 10.14, 23.096], [7.852, 7.266, 13.951], [4.491, 9.763, 17.432], [4.633, 1.543, 15.622], [9.955, 4.04, 13.776], [6.383, 9.246, 14.659], [10.292, 4.84, 21.067], [1.238, 4.328, 15.56], [6.432, 7.834, 14.019], [9.662, 2.855, 15.933], [1.312, 9.903, 15.485], [2.446, 1.36, 20.324], [6.267, 4.909, 17.233], [4.175, 6.289, 19.08], [9.461, 5.337, 15.801], [4.896, 3.044, 16.102], [6.383, 3.587, 16.425], [4.372, 0.744, 10.035], [1.145, 4.848, 20.299], [4.125, 10.046, 12.296], [10.285, 4.104, 15.334], [6.996, 4.027, 15.112], [3.283, 1.349, 15.098], [0.996, 6.409, 12.268], [2.723, 6.373, 16.563], [1.382, 6.21, 19.626]]}, "run_times": ["melt and quench of 2 cells with the learned potential PET-MAD, 64 runs (169 atoms): 2,009 to 7,471 s each on 4 vCPUs (AMD EPYC, Intel Xeon).", "r²SCAN relaxation, 128 runs (169 atoms): 152 to 1,384 s each on 16 vCPUs (AMD EPYC, Intel Xeon).", "HSE06 single point, 4 runs (169 atoms): 619 to 763 s each on 16 vCPUs (AMD EPYC)."]}